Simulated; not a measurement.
{"formula": "ErVO4", "space_group": "I4_1/amd", "property": "relaxed structure and ground state", "method": {"name": "rev-vdW-DF2", "program": "VASP 6.6.1", "in_general": "The crystal is relaxed with density functional theory in VASP, a plane-wave PAW code, using rev-vdW-DF2, a nonlocal van der Waals functional, with spin. DFT starts from a learned potential's guess (PET-MAD or PET-OMat) where that lies near the starting structure, and from the starting structure too where the guess goes far. A few collinear magnetic orders are tried wherever a moment survives, and the relaxation keeps the starting symmetry unless such an order lowers it. All this is at 0 K, for perfectly ordered crystals, without zero-point energy, spin–orbit coupling or a Hubbard U. VASP gives the energies, forces and stresses, and our own optimiser moves the atoms and the cell, with the stress corrected for the finite cutoff.", "caveats": ["Holding 4f in the core can leave false steps in formation energy against La and Lu, which keep it in the valence. We haven't measured them in rev-vdW-DF2. A frozen 4f shell overstates the lanthanides' contraction. In our r²SCAN tests against measured cells, insulators' volumes were typically 2% too large with Pr or Nd and 1 to 2% too small with Dy to Tm, against 0.5% too large with Y, La or Lu.", "Our PAW files hold the 4f electrons of Er in the core, as those of a trivalent ion, so its 4f moments and levels are left out unless a method treats that shell by name."]}, "notes": ["Er is calculated as trivalent, with its 4f electrons held in the core, so their moment and levels are left out.", "Holding 4f in the core can leave false steps in formation energy against La and Lu, which keep it in the valence. We haven't measured them in rev-vdW-DF2. A frozen 4f shell overstates the lanthanides' contraction. In our r²SCAN tests against measured cells, insulators' volumes were typically 2% too large with Pr or Nd and 1 to 2% too small with Dy to Tm, against 0.5% too large with Y, La or Lu."], "values": {"volume_Å3_per_atom": 13.07, "density_g_per_cm3": 5.98, "formation_energy_eV_per_atom": -3.207, "band_gap_eV": 2.87, "least_direct_gap_eV": 2.87, "magnetic_order_without_4f_moments": "none"}, "structure": {"origin_choice": 2, "cell": {"a": 7.084, "c": 6.25}, "sites": [["Er", "4a", 0, 0.75, 0.125], ["V", "4b", 0, 0.25, 0.375], ["O", "16h", 0, 0.0641, 0.1994]], "relaxed_in": "rev-vdW-DF2", "starting_structure": "a measured one from the Crystallography Open Database", "before_relaxation": {"space_group": "I4_1/amd", "origin_choice": 2, "cell": {"a": 7.098, "c": 6.272}, "sites": [["Er", "4a", 0, 0.75, 0.125], ["V", "4b", 0, 0.25, 0.375], ["O", "16h", 0, 0.063, 0.2]]}}, "measured": ["Measured at an unlisted temperature: a = 7.098 Å and c = 6.272 Å (Baglio and Sovers, Journal of Solid State Chemistry 3, 458, 1971; COD 1527109). The relaxed volume is 0.7% smaller. In the measured cell, the relaxed fractional coordinates put every atom within 0.01 Å of its measured place."], "notes_on_the_results": {"notes": ["Relaxed ErVO₄: space group I4_1/amd, 12 atoms in the primitive cell, 13.07 Å³ per atom, 5.98 g/cm³", "Neighbours: Er has 8 O (4 at 2.27 and 4 at 2.42 Å) [distorted ErO₈ triangular dodecahedron]. V has 4 O at 1.71 Å [VO₄ tetrahedron, angles 100 to 114°]. O has 1 V at 1.71 Å and 2 Er at 2.27 and 2.42 Å. The shortest Er–V distance is 3.13 Å, Er–Er 3.87 Å and V–V 3.87 Å.", "Formation energy: −3.207 eV per atom, from hcp Er (space group P6_3/mmc), bcc V (space group Im-3m) and O₂ molecules.", "Magnetism: no moments survive from a start with parallel spins. Er's 4f moment is left out, since its 4f electrons are held in the core.", "Band gap (rev-vdW-DF2): 2.87 eV, direct, at Γ."]}, "run_times": {"this_calculation": ["The learned potential PET-OMat, first guess at the structure, which DFT may not use (12 atoms): 9 s on 4 vCPUs (AMD EPYC).", "VASP, rev-vdW-DF2 single point, 2 runs (12 atoms): 41 s (3×3×3 k-mesh, spin-polarised, light settings) and 66 s (5×5×5 k-mesh) on 16 vCPUs (Intel Xeon).", "The learned potential PET-OMat, finite-difference Hessian to precondition DFT's relaxation (12 atoms): 12 s on 4 vCPUs (AMD EPYC).", "VASP, rev-vdW-DF2 relaxation (12 atoms, 3×3×3 k-mesh, 3 steps): 84 s on 16 vCPUs (AMD EPYC).", "VASP, rev-vdW-DF2 single point with band energies (12 atoms, 4×4×4 k-mesh, bands at 79 k-points): 2.1 min on 16 vCPUs (AMD EPYC).", "Together these used 87 vCPU-minutes."]}}